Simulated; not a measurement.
{"formula": "Be2GeSiAs4", "space_group": "I-4", "property": "self-trapping of a carrier as a small polaron", "of": {"carrier": "electron"}, "method": {"name": "r²SCAN supercell at one k-point, searched from several distortions in PBEsol, with the carrier's self-interaction avoided by taking its energy from an orbital of the distorted, neutral cell and its forces from a run with a twentieth of it", "program": "VASP 6.6.1, with our DFT code for the permittivities", "known_error": "In 34 cases in oxides and halides, of which only three were free holes, it agreed with measurement on whether a carrier traps itself."}, "notes": ["A starting distortion around a single atom was calculated for Ge, and for no other element.", "Only a few of the crystal's bonds and sites were distorted, so a trap elsewhere isn't ruled out."], "structure": {"cell": {"a": 5.367, "c": 10.745}, "sites": [["Be", "2a", 0, 0, 0], ["Be", "2c", 0, 0.5, 0.25], ["Ge", "2b", 0, 0, 0.5], ["Si", "2d", 0, 0.5, 0.75], ["As", "8g", 0.2274, 0.2441, 0.1273]], "relaxed_in": "r²SCAN", "starting_structure": "a calculated one from the Open Quantum Materials Database"}, "values": {"trapping_energy_eV": 0.0}, "ground_state": {"method": "r²SCAN", "program": "our DFT code", "energy_above_hull_meV_per_atom": 0, "magnetic_order": "none"}, "notes_on_the_results": {"notes": ["The supercell has 48 atoms, and its images lie 10.0 Å apart. In that cell, at one mean-value k-point, away from Γ, VASP relaxed one starting distortion with PBEsol, in which it never bound the electron, and then that one with r²SCAN. In r²SCAN, at that k-point, the undistorted cell's lowest empty orbital is 52% on As, 25% on Ge, 14% on Be and 8% on Si, counting only what lies within spheres about the atoms, which would miss much of it if it is s-like.", "No self-trapped electron was found. From the likeliest starting structure it spread too far to count as localised in both functionals, even when the forces that it exerts on the atoms were artificially increased. So the trapping energy is given as 0. A large polaron, wider than the cell, isn't ruled out.", "The remaining notes are on the crystal's structure and ground state.", "At its size, the gap in r²SCAN is typically 20 to 40% too narrow, by our tests, and can be under half the real one."]}, "run_times": {"this_property": ["Our DFT code, r²SCAN single point (8 atoms, 75 k-points): 5 s on 4 vCPUs (AMD EPYC).", "Our DFT code, r²SCAN DFPT Γ-point phonons, permittivity and Born charges with their ground state (8 atoms, 128 k-points, 432-point k-mesh for the density and further k-points of its own for the field's response): 75 s on 16 vCPUs (AMD EPYC)."]}}